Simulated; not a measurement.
{"formula": "La3Pt2Sn3", "space_group": "Cmcm", "property": "electric field gradients and quadrupole couplings", "method": {"name": "r²SCAN", "program": "dft", "known_error": "These runs use's own PAW data, which differ from the ground state's."}, "notes": ["The gradients are for atoms at rest. Vzz is the tensor's principal value of largest size. A coupling is the size of eQVzz/h, for the isotope's tabulated quadrupole moment Q (Stone, IAEA, INDC(NDS)-0833, 2021). A site's number counts its element's sites in the structure's order.", "Spin–orbit coupling is left out, which can move the gradients at and beside Pt and Sn. In our tests it moved some heavy elements' by next to nothing, and Bi's in Bi₂Se₃ by over half.", "We haven't compared a gradient at Pt with measurement, so the known error doesn't cover it."], "caution": "Some of these results are doubtful; see the notes after them.", "values": {"sites": {"La1": {"Vzz_1e21_V_per_m2": 8.31, "asymmetry": 0.29, "isotope": "139La", "quadrupole_coupling_size_MHz": 41.4, "highest_NQR_line_MHz": 8.79}, "La2": {"Vzz_1e21_V_per_m2": 4.33, "asymmetry": 0.99, "isotope": "139La", "quadrupole_coupling_size_MHz": 21.6, "highest_NQR_line_MHz": 4.14}, "Pt": {"Vzz_1e21_V_per_m2": 16.0, "asymmetry": 0.26, "Vzz_axis": "towards a neighbouring Sn"}, "Sn1": {"Vzz_1e21_V_per_m2": 8.78, "asymmetry": 0.48}, "Sn2": {"Vzz_1e21_V_per_m2": 18.8, "asymmetry": 0.04}}}, "structure": {"cell": {"a": 4.697, "b": 11.313, "c": 15.823}, "sites": [["La", "4c", 0, 0.134, 0.25], ["La", "8f", 0, 0.4117, 0.1088], ["Pt", "8f", 0, 0.3073, 0.6068], ["Sn", "4c", 0, 0.8358, 0.25], ["Sn", "8f", 0, 0.1283, 0.0338]], "relaxed_in": "r²SCAN", "starting_structure": "a guess, made by putting other elements into a known structure and scaling its cell"}, "ground_state": {"method": "r²SCAN", "program": "dft", "energy_above_hull_meV_per_atom": 13, "magnetic_order": "none"}, "notes_on_the_results": {"notes": ["By Löwdin's projections in the DFT code, Pt's d orbitals hold 9.01 electrons, and dxy + dx²−y² − (dxz + dyz)/2 − dz² is −0.02, with z along the axis of Vzz. These counts move charge from anions to cations, so they compare only between sites with like neighbours, and to about 0.03 electron. A positive imbalance makes Vzz more positive, but uneven p orbitals, which aren't counted, often outweigh it.", "The gradient at Pt is what is left of large parts that cancel.", "At La1, La2, Sn1 and Sn2, a coarser mesh of k-points may change the gradient by up to a quarter, or by 0.04 × 10²¹ V/m² where it is small.", "Where the asymmetry is near 1, Vzz's sign and axis say little."]}, "run_times": {"this_property": ["r²SCAN single point with electric field gradients (16 atoms, 480 k-points): 3.0 min on 4 vCPUs (Intel Xeon).", "r²SCAN single point with electric field gradients on a coarser k-mesh as a check (16 atoms, 288 k-points): 53 s on 4 vCPUs (Intel Xeon).", "r²SCAN single point (16 atoms, 288 k-points): 66 s on 16 vCPUs (Intel Xeon).", "Together these used 33 vCPU-minutes."]}}